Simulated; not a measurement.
{"material": "amorphous SiO₂/largely crystalline HfO₂ with an oxide layer of 50% Ac and 50% Tl, at 3.6×10¹⁴ cations/cm²", "family": "thinner and thicker dipole layers between amorphous silica and largely crystalline hafnia", "design": {"dopant": "Ac", "codopant": "Tl", "share": 50, "cations": 4}, "added_cations_1e14_per_cm2": {"Ac": 1.81, "Tl": 1.81}, "method": "Learned potentials made this structure. NEP89 quenched the two films, and PET-MAD relaxed them, and then, with every mass set to 25 u, melted the middle of the stack at 5000 K, held it at 3200 K for 4.5 ps, cooled it to 1400 K in 9 ps and then to 100 K, and relaxed it. r²SCAN at 500 eV (PAW, Γ point, dipole correction) then relaxed it for up to 12 steps, towards 0.12 eV/Å. Atoms tagged 0 stayed where the potentials put them, and those tagged 2 moved as one body. The undoped stacks' and crystalline oxides' values were calculated beforehand in the DFT code, with the same PAW files. A threshold shift is the vacuum step of a blank, which is the same stack with a layer of HfO₂, less this stack's. The blank's layer has as many cations as this one. What HSE06 adds to the blank is taken from a blank with eight. No cell was tested for whether bonds still join the silica to the hafnia.", "check_against_measurements": "At this dose the method failed its check. With La, Al and Y, mean shifts from the blank were 0.165 V off, where predicting no shift gives 0.166, though the three came out in the measured order. From the stack with no layer, which wasn't the check's zero, they were 0.05 V off. The measured values were interpolated or scaled from other doses, and the other elements and quantities are unchecked at this one. No measured shift was compared for Ac. No measured shift was compared for Tl.", "limits": "There is no silicon channel, gate metal or fixed charge, and the layer was put at the interface by hand. The potentials have no explicit long-range electrostatics. PET-MAD's energies favour large dipoles more than r²SCAN's do, so it probably exaggerates differences between layers. The slab's free faces can set its gap. The melt's height is fixed by an assumed volume for each oxide, which the added thickness mostly repeats.", "note": "This is one small glass. Its step scatters from glass to glass by 0.6 to 1.2 V, depending on the layer, so only the mean of many is a prediction. A state's shares are as the DFT code divides it among the atoms, and another division would give other shares.", "zero_of_the_shifts": "The blank only adds HfO₂ to HfO₂, which should shift nothing, yet its vacuum step lies 0.21 ± 0.05 V from that of the stack with no layer, for an unknown cause. So the zero of these shifts is unsure by about that much, and those from the blank were mostly more negative than the measured ones.", "threshold_shift_of_all_cells_V": {"mean": -0.551, "standard_error": 0.073, "cells": 127, "mean_from_the_stack_with_no_layer": -0.332}, "r2SCAN": {"vacuum_step_hafnia_less_silica_eV": 0.431, "slab_gap_eV": 3.379, "highest_filled_state_shares": {"O": 0.93, "Si": 0.0, "Hf": 0.04, "Tl": 0.0, "Ac": 0.03}, "lowest_empty_state_shares": {"O": 0.6, "Si": 0.39, "Hf": 0.0, "Tl": 0.01, "Ac": 0.0}, "threshold_shift_V": -2.027, "largest_force_left_eV_per_angstrom": 0.039, "dopants": {"Ac": {"effective_coordination_number": 6.97, "oxygen_bond_angstrom": 2.516, "share_of_its_oxygens_on_Si": 0.43, "share_of_its_oxygens_on_Hf": 0.71}, "Tl": {"effective_coordination_number": 3.39, "oxygen_bond_angstrom": 2.639, "share_of_its_oxygens_on_Si": 1.0, "share_of_its_oxygens_on_Hf": 0.2}}, "Si_O_Si_bridges": 44, "oxygens_on_one_Si": 8, "O_O_bonds": 0}, "structure_from_the_learned_potentials": {"cell_angstrom": [10.5, 10.5, 28.0], "elements": "O O Si O O O O O O Si Si O Si Si Si O O O Si O O O Si O O O Si Si O O Si O O O Si O Si O O Si O O O O O Si O Si O Si Si O O Si Si Si O O O O O Si O O O O Si Si O O O O Hf O O Hf Hf O O Hf O O O Hf O O O O O O O O O Hf O O O Hf Hf O O Hf O Hf O O Hf O Hf O Hf O O O Hf O Hf Hf O O O O O Hf Hf O Hf Hf Hf Hf O O O O O O Hf O O O O Hf O O O Tl Tl O O Ac Ac O", "tags": "01111011100000101111101111100001011011100010001001100011011011101101010121122121111122211211222211222111122221212111122222112112111111221122222211111111", "positions_angstrom": [[4.499, 5.243, 8.109], [1.819, 2.516, 9.94], [5.859, 3.749, 13.49], [7.628, 7.646, 13.315], [2.484, 7.966, 11.649], [5.368, 9.921, 7.939], [6.86, 4.961, 13.088], [9.179, 0.375, 9.893], [8.1, 6.206, 11.158], [0.792, 3.009, 8.76], [7.914, 2.068, 6.485], [8.447, 5.785, 8.618], [2.76, 0.124, 5.745], [0.438, 2.083, 5.975], [7.786, 6.805, 9.705], [2.792, 8.955, 5.331], [2.311, 5.453, 12.638], [8.532, 8.266, 9.6], [4.486, 7.02, 14.727], [6.177, 6.714, 9.51], [0.59, 9.028, 10.171], [0.823, 3.657, 5.59], [3.382, 6.614, 12.018], [5.958, 1.313, 9.924], [9.144, 9.306, 11.952], [7.956, 2.567, 10.961], [1.564, 1.818, 11.428], [3.788, 9.513, 8.132], [1.086, 4.467, 8.041], [6.609, 2.054, 5.48], [2.963, 7.455, 6.162], [3.945, 5.925, 10.641], [4.731, 3.863, 5.855], [5.873, 2.584, 12.313], [5.109, 5.462, 9.607], [4.02, 1.155, 5.326], [2.731, 4.016, 13.458], [5.159, 8.463, 15.15], [4.603, 7.001, 12.999], [8.201, 5.135, 7.161], [9.337, 1.757, 5.732], [6.716, 5.608, 6.592], [4.114, 2.752, 17.385], [8.079, 3.522, 7.189], [2.84, 0.066, 7.364], [6.01, 0.874, 8.354], [5.831, 4.057, 10.087], [5.057, 2.26, 6.012], [9.622, 5.495, 6.391], [9.312, 1.881, 10.497], [6.355, 2.664, 10.777], [3.342, 8.028, 7.639], [1.396, 0.926, 5.284], [5.08, 5.308, 6.58], [2.107, 9.303, 10.756], [7.987, 6.106, 12.807], [7.493, 1.018, 7.676], [2.065, 0.261, 11.533], [5.345, 5.771, 15.336], [1.676, 6.366, 6.179], [2.876, 7.014, 14.82], [8.676, 8.944, 13.468], [9.834, 3.009, 9.441], [4.261, 6.503, 5.782], [3.313, 9.51, 9.692], [9.46, 5.664, 13.22], [0.707, 5.04, 6.528], [9.488, 9.351, 10.393], [0.707, 1.94, 7.557], [2.26, 2.75, 12.54], [5.08, 1.998, 7.625], [8.029, 10.286, 14.192], [9.03, 4.754, 21.177], [5.52, 0.108, 18.962], [10.448, 1.835, 11.664], [3.778, 2.167, 22.282], [7.278, 2.168, 22.284], [0.632, 10.193, 17.018], [5.527, 6.116, 22.657], [2.073, 8.898, 17.553], [2.032, 10.298, 19.114], [3.731, 7.805, 17.179], [5.514, 7.67, 18.92], [7.7, 1.564, 15.468], [0.274, 8.89, 20.901], [9.031, 3.311, 22.706], [3.778, 8.889, 20.898], [3.662, 5.195, 17.049], [8.88, 3.123, 15.427], [3.782, 6.168, 20.698], [7.444, 5.159, 17.03], [9.895, 8.405, 14.359], [7.272, 8.888, 20.899], [9.023, 10.002, 21.184], [7.276, 6.169, 20.698], [9.024, 0.868, 22.656], [0.643, 7.492, 16.878], [0.27, 6.31, 18.588], [5.526, 10.006, 21.187], [7.282, 3.639, 20.89], [2.027, 3.309, 22.7], [0.121, 0.948, 18.519], [9.144, 2.381, 18.88], [5.548, 4.295, 16.783], [9.053, 5.033, 19.059], [0.278, 6.17, 20.697], [5.531, 4.756, 21.175], [5.527, 0.871, 22.663], [0.275, 7.413, 22.287], [8.961, 10.206, 19.062], [3.776, 7.414, 22.287], [9.024, 1.025, 16.888], [9.022, 8.557, 22.711], [5.539, 5.048, 18.842], [8.874, 3.753, 17.368], [2.047, 4.917, 18.99], [7.299, 6.539, 18.567], [0.276, 2.166, 22.28], [2.026, 6.114, 22.653], [3.78, 3.638, 20.888], [2.026, 0.867, 22.654], [0.274, 0.919, 20.697], [6.143, 3.008, 14.909], [7.452, 1.025, 18.528], [7.273, 7.413, 22.288], [1.987, 7.509, 19.032], [2.22, 3.863, 17.181], [2.026, 10.001, 21.182], [5.429, 8.976, 17.213], [3.819, 6.442, 18.656], [3.646, 10.298, 17.069], [0.274, 4.754, 17.027], [6.968, 2.65, 17.349], [6.763, 0.064, 16.731], [3.784, 0.919, 20.699], [2.026, 8.556, 22.709], [3.652, 1.117, 18.502], [1.724, 2.182, 18.169], [7.274, 0.919, 20.7], [0.278, 3.639, 20.886], [5.523, 8.56, 22.716], [2.03, 4.753, 21.175], [9.027, 6.116, 22.655], [5.529, 3.313, 22.701], [9.12, 7.478, 18.602], [5.245, 9.858, 13.245], [0.158, 5.518, 10.906], [7.056, 7.821, 17.002], [2.083, 3.979, 14.932], [0.691, 6.269, 14.808], [9.058, 8.994, 16.627], [4.31, 4.164, 13.434]]}, "structure_after_r2SCAN": {"cell_angstrom": [10.5, 10.5, 28.0], "elements": "O O Si O O O O O O Si Si O Si Si Si O O O Si O O O Si O O O Si Si O O Si O O O Si O Si O O Si O O O O O Si O Si O Si Si O O Si Si Si O O O O O Si O O O O Si Si O O O O Hf O O Hf Hf O O Hf O O O Hf O O O O O O O O O Hf O O O Hf Hf O O Hf O Hf O O Hf O Hf O Hf O O O Hf O Hf Hf O O O O O Hf Hf O Hf Hf Hf Hf O O O O O O Hf O O O O Hf O O O Tl Tl O O Ac Ac O", "tags": "01111011100000101111101111100001011011100010001001100011011011101101010121122121111122211211222211222111122221212111122222112112111111221122222211111111", "positions_angstrom": [[4.499, 5.243, 8.109], [1.812, 2.505, 9.929], [5.825, 3.804, 13.46], [7.588, 7.697, 13.247], [2.457, 7.971, 11.601], [5.368, 9.921, 7.939], [6.821, 5.008, 13.033], [9.179, 0.4, 9.841], [8.047, 6.252, 11.117], [0.792, 3.009, 8.76], [7.914, 2.068, 6.485], [8.447, 5.785, 8.618], [2.76, 0.124, 5.745], [0.438, 2.083, 5.975], [7.771, 6.84, 9.665], [2.792, 8.955, 5.331], [2.279, 5.469, 12.58], [8.524, 8.296, 9.527], [4.466, 7.072, 14.675], [6.164, 6.752, 9.445], [0.584, 9.053, 10.109], [0.823, 3.657, 5.59], [3.362, 6.632, 11.998], [5.952, 1.338, 9.91], [9.126, 9.32, 11.884], [7.95, 2.575, 10.942], [1.551, 1.821, 11.426], [3.788, 9.513, 8.132], [1.086, 4.467, 8.041], [6.609, 2.054, 5.48], [2.963, 7.455, 6.162], [3.944, 5.948, 10.618], [4.731, 3.863, 5.855], [5.86, 2.624, 12.292], [5.114, 5.489, 9.602], [4.02, 1.155, 5.326], [2.708, 4.048, 13.42], [5.138, 8.52, 15.075], [4.604, 7.035, 12.938], [8.201, 5.135, 7.161], [9.337, 1.757, 5.732], [6.716, 5.608, 6.592], [4.103, 2.832, 17.36], [8.079, 3.522, 7.189], [2.84, 0.066, 7.364], [6.01, 0.874, 8.354], [5.856, 4.09, 10.061], [5.057, 2.26, 6.012], [9.622, 5.495, 6.391], [9.307, 1.893, 10.478], [6.351, 2.692, 10.767], [3.342, 8.028, 7.639], [1.396, 0.926, 5.284], [5.08, 5.308, 6.58], [2.088, 9.315, 10.735], [7.942, 6.154, 12.762], [7.493, 1.018, 7.676], [2.042, 0.265, 11.513], [5.316, 5.816, 15.268], [1.676, 6.366, 6.179], [2.858, 7.078, 14.721], [8.659, 8.983, 13.408], [9.827, 3.016, 9.416], [4.261, 6.503, 5.782], [3.308, 9.526, 9.68], [9.421, 5.694, 13.141], [0.707, 5.04, 6.528], [9.482, 9.372, 10.334], [0.707, 1.94, 7.557], [2.247, 2.758, 12.525], [5.08, 1.998, 7.625], [8.003, 10.321, 14.113], [9.008, 4.841, 21.117], [5.501, 0.179, 18.902], [10.434, 1.846, 11.648], [3.757, 2.254, 22.222], [7.257, 2.255, 22.224], [0.636, 10.288, 16.964], [5.506, 6.203, 22.597], [2.062, 8.977, 17.489], [2.022, 10.371, 19.054], [3.721, 7.879, 17.108], [5.49, 7.753, 18.866], [7.677, 1.642, 15.426], [0.253, 8.977, 20.841], [9.01, 3.398, 22.646], [3.756, 8.976, 20.838], [3.646, 5.268, 17.004], [8.83, 3.201, 15.363], [3.761, 6.255, 20.638], [7.42, 5.224, 16.976], [9.882, 8.43, 14.273], [7.251, 8.975, 20.839], [9.001, 10.089, 21.124], [7.255, 6.256, 20.638], [9.002, 0.955, 22.596], [0.639, 7.567, 16.824], [0.251, 6.394, 18.532], [5.504, 10.093, 21.127], [7.261, 3.726, 20.83], [2.006, 3.396, 22.64], [0.105, 1.034, 18.464], [9.119, 2.46, 18.831], [5.528, 4.358, 16.752], [9.033, 5.111, 18.994], [0.257, 6.257, 20.637], [5.509, 4.843, 21.115], [5.505, 0.958, 22.603], [0.254, 7.5, 22.227], [8.945, 10.289, 18.997], [3.755, 7.501, 22.227], [9.027, 1.132, 16.825], [9.001, 8.644, 22.651], [5.528, 5.127, 18.789], [8.851, 3.826, 17.319], [2.022, 4.998, 18.934], [7.283, 6.618, 18.51], [0.255, 2.253, 22.221], [2.005, 6.201, 22.593], [3.759, 3.725, 20.828], [2.005, 0.954, 22.594], [0.253, 1.006, 20.637], [6.088, 3.07, 14.875], [7.438, 1.099, 18.482], [7.251, 7.5, 22.228], [1.974, 7.595, 18.975], [2.206, 3.936, 17.159], [2.005, 10.088, 21.122], [5.418, 9.048, 17.159], [3.8, 6.532, 18.6], [3.631, 10.382, 17.004], [0.257, 4.821, 16.971], [6.954, 2.721, 17.294], [6.77, 0.127, 16.678], [3.763, 1.006, 20.64], [2.005, 8.644, 22.65], [3.628, 1.18, 18.447], [1.714, 2.249, 18.11], [7.252, 1.006, 20.64], [0.257, 3.726, 20.826], [5.502, 8.647, 22.656], [2.009, 4.84, 21.115], [9.005, 6.203, 22.595], [5.508, 3.4, 22.642], [9.102, 7.554, 18.547], [5.366, 9.772, 13.098], [0.119, 5.544, 10.94], [7.027, 7.88, 16.939], [2.079, 4.019, 14.893], [0.662, 6.296, 14.777], [9.055, 9.08, 16.57], [4.281, 4.216, 13.347]]}, "run_times": ["melt and quench of 2 cells with the learned potential PET-MAD, 64 runs (152 atoms): 2,760 to 8,044 s each on 4 vCPUs (AMD EPYC).", "r²SCAN relaxation, 127 runs (152 atoms): 263 to 1,882 s each on 16 vCPUs (AMD EPYC, Intel Xeon).", "HSE06 single point, 4 runs (152 atoms): 665 to 1,235 s each on 16 vCPUs (AMD EPYC, Intel Xeon)."]}